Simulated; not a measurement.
{"material": "Fdd2 PdF₄(110) on Pmc2₁ InGaN₂(010) [wurtzite (10-10)]", "family": "junctions of semiconductors and insulators", "design": {"substrate": "InGaN2", "film": "PdF4", "fit": 1}, "method": "One abrupt interface between two stoichiometric slabs in vacuum, at 0 K, with the film strained to the substrate. Indices are on the axes of each space group's standard setting. Each crystal was relaxed beforehand in r²SCAN+rVV10 in VASP. The learned potential PET-MAD ranked its faces and endings, and with D3 chose the arrangement, and but for magnetic metals and some other magnets set the film's thinning and inner displacements and each slab's far face, which DFT holds as they are. r²SCAN+rVV10 in our DFT code (PAW, 480 eV, dipole correction) relaxed up to 6 Å on each side of the interface, and the same atoms of each slab alone, for up to three pairs of endings. The values are those of the pair with the highest work of separation less the cost of its two cuts, which is the potential's less what the bare slabs gain in DFT. Band edges are those of the unstrained bulk crystals in HSE06, plus any spin–orbit shift from r²SCAN in VASP, lined up by the atoms' potentials in each slab's middle, and followed to the interface along any field there.", "check_against_measurements": {"summary": "The valence offsets were compared with published measurements on 103 pairs, whatever face was measured, and the conduction offsets on 40, many of them derived from measured gaps. They were 0.91 and 0.93 eV off (root mean square). Half of the valence offsets were within 0.38 eV, but 19 missed by over 1 eV, and the worst by 3.9 eV. Sorted afterwards, those with a face that is said to be made neutral by a partly filled plane, or with a warning of a field, did no better than predicting no change, and those with a gap of over 6 eV were about 1.2 eV off. The work and the dipole are unchecked. About a fifth of the library was added after this comparison: most of its magnets, ordered alloys and semimetals, every crystal of over 24 atoms, and those with Pr, Nd or a noble gas.", "properties": {"valence offset": {"bar": "missed, with a mean error in a change of 0.92 eV, against a bar of 0.35 and 1.76 for predicting no change", "least_change_taken_as_resolved": "0.95 eV"}, "conduction offset": {"bar": "missed, with a mean error in a change of 0.70 eV, against a bar of 0.35 and 1.42 for predicting no change", "least_change_taken_as_resolved": "0.95 eV"}}}, "warnings": ["Under this face, InGaN₂'s ordered cell has planes with unlike shares of In and Ga, where a random alloy's are alike. So its bare levels and the values belong to this ordering and ending, and needn't be the alloy's.", "InGaN₂ is a small ordered cell, which stands for a crystal whose mixed atoms are usually disordered. Its gap and band edges may differ from a random one's by a few tenths of an eV.", "Nothing tests how far the two crystals would react in time, or whether this interface could be grown. Other faces, endings or oxygen contents can give very different values."], "caution": "Some of these results are doubtful; see the notes after them.", "substrate": {"formula": "InGaN2", "space_group": "Pmc2_1", "lattice_lengths_A": [3.341, 5.848, 5.45], "face": "(010)", "cells_in_the_ending": 1, "outer_planes_before_relaxing": "InN, GaN at 1.0 Å, GaN at 2.8 Å", "on_the_relaxed_bare_face": "each element's outermost atom lies at a depth of 0.0 Å for N, 0.2 Å for In and 0.8 Å for Ga", "hse06_gap_eV": 1.59, "r2scan_rvv10_gap_without_spin_orbit_coupling_eV": 0.82, "spin_orbit_coupling_included": true, "bare_ionisation_energy_eV": 5.82, "bare_electron_affinity_eV": 4.23}, "film": {"formula": "PdF4", "space_group": "Fdd2", "lattice_lengths_A": [9.1, 9.437, 5.586], "face": "(110)", "cells_in_the_ending": 1, "outer_planes_before_relaxing": "F, F at 0.6 Å, Pd₂F₂ at 1.8 Å, F₂ at 2.1 Å (the cut goes through a plane of F₂, and leaves it partly filled, with F)", "on_the_relaxed_bare_face": "each element's outermost atom lies at a depth of 0.0 Å for F and 1.8 Å for Pd", "note": "The lattice lengths are the unstrained crystal's, and the bare levels the strained film's.", "hse06_gap_eV": 2.96, "r2scan_rvv10_gap_without_spin_orbit_coupling_eV": 1.27, "spin_orbit_coupling_included": true, "bare_ionisation_energy_eV": 10.74, "bare_electron_affinity_eV": 7.78}, "fit": "1 cell of PdF₄(110) on 2 of InGaN₂(010), with [001] along [001], in 36.4 Å² and 134 atoms; the film is strained by +1.9% and −2.4% in the plane and +0.5% along its normal", "values": {"valence_offset_eV": -1.13, "conduction_offset_eV": 0.24, "work_of_separation_J_per_m2": 1.91, "shortest_distance_across_A": 1.5, "interface_dipole_eV": 3.79, "alignment": "straddling (type I), with the lower conduction edge in InGaN₂ and the higher valence edge in InGaN₂"}, "standard_errors": {}, "definitions": {"valence_offset_eV": "The film's valence edge less the substrate's.", "conduction_offset_eV": "The film's conduction edge less the substrate's.", "work_of_separation_J_per_m2": "The energy to part the interface into two relaxed slabs, with the film still strained.", "shortest_distance_across_A": "The shortest distance between an atom of the substrate and one of the film.", "interface_dipole_eV": "How far joining raises the film's levels against the substrate's, from where a common vacuum level puts them."}, "search": ["the learned potential PET-MAD, with D3's dispersion, relaxed 32 placings of 2 pairs of endings, and has a work of separation of 2.12 J/m² for this one", "InGaN₂ ends, before relaxing and in one cell of its face, in InN, GaN at 1.0 Å, GaN at 2.8 Å", "PdF₄ ends, before relaxing and in one cell of its face, in F, F at 0.6 Å, Pd₂F₂ at 1.8 Å, F₂ at 2.1 Å (the cut goes through a plane of F₂, and leaves it partly filled, with F)", "InGaN₂'s indices are on its ordered cell's axes, and its (010) is the (10-10) face of its parent wurtzite"], "other_endings": ["in the same DFT with InGaN₂ ending in GaN, InN at 1.0 Å, which ranks 0.06 J/m² behind: valence offset −1.50 eV, conduction offset −0.14 eV, dipole +2.67 eV and work of separation 1.90 J/m², with a bare ionisation energy of 6.56 eV for InGaN₂ and F–Ga nearest across (its joined cell's furthest atom, of F, moved 0.52 Å; less sure, for a field in a slab, next to no gap in the joined cell and states deep in a bare slab's gap)"], "bonding": "shortest distance across 1.50 Å (F–N, the film's atom first); contacts within 1.17 times their covalent radii and 0.7 Å of both atoms' shortest: F–N 2.7 per nm² at 1.50 Å, F–In 8.2 per nm² at 2.12–2.23 Å", "structure": {"cell_A": [[0.0, 5.45, 0.0], [-6.682, 0.0, 0.0], [0.0, 0.0, 60.48]], "symbols": "In N Ga N N Ga N In In N Ga N N Ga N In In N Ga N N Ga N In In N Ga N N Ga N In In N Ga N N Ga N In In N Ga N N Ga N In In N Ga N N Ga N In In N Ga N N Ga N In F F F F Pd Pd F F F F F F F F Pd Pd F F F F F F F F Pd Pd F F F F F F F F Pd Pd F F F F F F F F Pd Pd F F F F F F F F Pd Pd F F F F F F F F Pd Pd F F F F", "substrate_atoms": 64, "positions_from_the_learned_potential_A": [[-3.34, 5.25, 7.39], [-3.34, 3.22, 7.17], [-1.67, 2.71, 8.0], [-1.67, 0.78, 8.21], [-1.67, 3.5, 9.86], [-1.67, 5.43, 10.03], [-3.34, 0.57, 10.88], [-3.34, 2.74, 10.93], [-3.34, 5.45, 12.96], [-3.34, 3.28, 13.03], [-1.67, 2.72, 13.94], [-1.67, 0.77, 14.04], [-1.67, 3.5, 15.71], [-1.67, 5.44, 15.81], [-3.34, 0.55, 16.72], [-3.34, 2.72, 16.79], [-3.34, 5.45, 18.81], [-3.34, 3.28, 18.88], [-1.67, 2.72, 19.79], [-1.67, 0.77, 19.89], [-1.67, 3.5, 21.56], [-1.67, 5.44, 21.66], [-3.34, 0.55, 22.57], [-3.34, 2.72, 22.64], [-3.34, 0.0, 24.65], [-3.34, 3.29, 24.73], [-1.66, 2.73, 25.64], [-1.66, 0.79, 25.68], [-1.64, 3.53, 27.41], [-1.76, 0.01, 27.47], [-3.34, 0.63, 28.31], [-3.3, 2.7, 28.52], [-0.0, 5.25, 7.39], [-6.68, 3.22, 7.17], [-5.01, 2.71, 8.0], [-5.01, 0.78, 8.21], [-5.01, 3.5, 9.86], [-5.01, 5.43, 10.03], [-6.68, 0.57, 10.88], [-6.68, 2.74, 10.93], [0.0, 5.45, 12.96], [0.0, 3.28, 13.03], [-5.01, 2.72, 13.94], [-5.01, 0.77, 14.04], [-5.01, 3.5, 15.71], [-5.01, 5.44, 15.81], [0.0, 0.55, 16.72], [0.0, 2.72, 16.79], [0.0, 5.45, 18.81], [0.0, 3.28, 18.88], [-5.01, 2.72, 19.79], [-5.01, 0.77, 19.89], [-5.01, 3.5, 21.56], [-5.01, 5.44, 21.66], [0.0, 0.55, 22.57], [0.0, 2.72, 22.64], [-6.68, 5.44, 24.66], [-6.67, 3.28, 24.72], [-5.01, 2.72, 25.65], [-5.01, 0.78, 25.68], [-5.01, 3.5, 27.43], [-4.9, 5.44, 27.47], [-6.67, 0.6, 28.17], [-6.67, 2.77, 28.57], [-1.48, 3.77, 53.31], [-4.49, 3.93, 52.9], [-6.62, 2.4, 51.68], [-6.54, 5.13, 51.63], [-1.25, 3.67, 51.49], [-4.6, 5.03, 51.43], [-2.66, 5.11, 51.27], [-2.58, 2.39, 51.33], [-4.76, 3.74, 50.12], [-4.72, 1.01, 50.04], [-0.97, 3.72, 49.51], [-0.98, 1.02, 49.45], [-3.12, 5.14, 48.33], [-3.04, 2.39, 48.31], [-4.44, 0.95, 48.11], [-1.1, 2.29, 48.12], [-5.85, 2.4, 47.94], [-5.78, 5.15, 47.92], [-1.26, 1.06, 46.75], [-1.21, 3.76, 46.76], [-4.16, 1.04, 46.19], [-4.2, 3.78, 46.2], [-6.29, 2.44, 45.04], [-6.24, 5.12, 45.01], [-0.95, 3.68, 44.83], [-4.29, 5.02, 44.83], [-2.35, 5.11, 44.63], [-2.3, 2.43, 44.63], [-4.48, 3.78, 43.46], [-4.43, 1.04, 43.46], [-0.7, 3.76, 42.9], [-0.74, 1.06, 42.91], [-2.83, 5.16, 41.75], [-2.77, 2.39, 41.72], [-4.17, 0.96, 41.54], [-0.83, 2.29, 41.54], [-5.57, 2.39, 41.34], [-5.52, 5.15, 41.34], [-1.02, 1.06, 40.17], [-0.96, 3.76, 40.17], [-3.92, 1.04, 39.61], [-3.96, 3.78, 39.61], [-6.05, 2.44, 38.46], [-5.99, 5.12, 38.43], [-0.71, 3.68, 38.25], [-4.05, 5.02, 38.24], [-2.11, 5.11, 38.05], [-2.06, 2.43, 38.05], [-4.24, 3.78, 36.88], [-4.18, 1.04, 36.88], [-0.45, 3.76, 36.32], [-0.49, 1.06, 36.32], [-2.61, 5.13, 35.1], [-2.55, 2.41, 35.13], [-3.94, 0.95, 34.97], [-0.61, 2.32, 34.95], [-5.35, 2.39, 34.74], [-5.25, 5.12, 34.73], [-0.73, 1.12, 33.53], [-0.72, 3.7, 33.61], [-3.69, 0.98, 33.02], [-3.57, 3.4, 32.63], [-5.94, 2.35, 30.58], [-5.78, 4.97, 31.9], [-0.55, 3.65, 31.36], [-3.84, 5.03, 31.67], [-1.89, 5.13, 31.45], [-1.74, 2.55, 30.13], [-4.06, 3.92, 30.06], [-0.0, 5.29, 29.47]], "relaxed_positions_A": [[-3.34, 5.25, 7.39], [-3.34, 3.22, 7.17], [-1.67, 2.71, 8.0], [-1.67, 0.78, 8.21], [-1.67, 3.5, 9.86], [-1.67, 5.43, 10.03], [-3.34, 0.57, 10.88], [-3.34, 2.74, 10.93], [-3.34, 5.45, 12.96], [-3.34, 3.28, 13.03], [-1.67, 2.72, 13.94], [-1.67, 0.77, 14.04], [-1.67, 3.5, 15.71], [-1.67, 5.44, 15.81], [-3.34, 0.55, 16.72], [-3.34, 2.72, 16.79], [-3.34, 5.45, 18.81], [-3.34, 3.28, 18.88], [-1.67, 2.72, 19.79], [-1.67, 0.77, 19.89], [-1.67, 3.5, 21.56], [-1.67, 5.44, 21.66], [-3.34, 0.55, 22.57], [-3.34, 2.72, 22.64], [-3.34, 0.0, 24.64], [-3.34, 3.28, 24.74], [-1.66, 2.73, 25.65], [-1.67, 0.78, 25.7], [-1.64, 3.51, 27.43], [-1.75, -0.01, 27.48], [-3.35, 0.61, 28.32], [-3.3, 2.7, 28.52], [-0.0, 5.25, 7.39], [-6.68, 3.22, 7.17], [-5.01, 2.71, 8.0], [-5.01, 0.78, 8.21], [-5.01, 3.5, 9.86], [-5.01, 5.43, 10.03], [-6.68, 0.57, 10.88], [-6.68, 2.74, 10.93], [0.0, 5.45, 12.96], [0.0, 3.28, 13.03], [-5.01, 2.72, 13.94], [-5.01, 0.77, 14.04], [-5.01, 3.5, 15.71], [-5.01, 5.44, 15.81], [0.0, 0.55, 16.72], [0.0, 2.72, 16.79], [0.0, 5.45, 18.81], [0.0, 3.28, 18.88], [-5.01, 2.72, 19.79], [-5.01, 0.77, 19.89], [-5.01, 3.5, 21.56], [-5.01, 5.44, 21.66], [0.0, 0.55, 22.57], [0.0, 2.72, 22.64], [-6.68, 5.44, 24.66], [-6.67, 3.27, 24.73], [-5.01, 2.71, 25.65], [-5.01, 0.77, 25.7], [-5.01, 3.48, 27.44], [-4.92, 5.42, 27.47], [-6.67, 0.59, 28.19], [-6.67, 2.75, 28.59], [-1.46, 3.73, 53.28], [-4.47, 3.9, 52.86], [-6.6, 2.36, 51.65], [-6.52, 5.1, 51.59], [-1.23, 3.63, 51.45], [-4.58, 5.0, 51.39], [-2.64, 5.08, 51.23], [-2.56, 2.36, 51.29], [-4.74, 3.7, 50.09], [-4.7, 0.98, 50.0], [-0.95, 3.69, 49.47], [-0.96, 0.99, 49.41], [-3.1, 5.1, 48.29], [-3.02, 2.36, 48.28], [-4.42, 0.92, 48.08], [-1.08, 2.26, 48.08], [-5.83, 2.36, 47.9], [-5.76, 5.11, 47.88], [-1.24, 1.03, 46.72], [-1.19, 3.73, 46.72], [-4.14, 1.0, 46.15], [-4.18, 3.75, 46.16], [-6.27, 2.41, 45.0], [-6.22, 5.09, 44.97], [-0.93, 3.65, 44.79], [-4.27, 4.99, 44.79], [-2.33, 5.08, 44.6], [-2.28, 2.39, 44.6], [-4.46, 3.75, 43.42], [-4.41, 1.01, 43.43], [-0.68, 3.73, 42.86], [-0.72, 1.02, 42.87], [-2.81, 5.13, 41.71], [-2.75, 2.36, 41.68], [-4.15, 0.92, 41.5], [-0.81, 2.26, 41.5], [-5.55, 2.36, 41.31], [-5.5, 5.12, 41.31], [-1.0, 1.03, 40.13], [-0.94, 3.73, 40.13], [-3.9, 1.0, 39.57], [-3.94, 3.75, 39.58], [-6.03, 2.41, 38.42], [-5.97, 5.09, 38.39], [-0.69, 3.65, 38.21], [-4.03, 4.99, 38.21], [-2.09, 5.08, 38.01], [-2.04, 2.39, 38.01], [-4.22, 3.75, 36.84], [-4.16, 1.01, 36.84], [-0.43, 3.73, 36.28], [-0.47, 1.02, 36.28], [-2.59, 5.12, 35.06], [-2.54, 2.38, 35.11], [-3.93, 0.94, 34.93], [-0.6, 2.29, 34.92], [-5.34, 2.37, 34.72], [-5.24, 5.12, 34.69], [-0.73, 1.1, 33.5], [-0.71, 3.68, 33.59], [-3.68, 1.0, 32.99], [-3.59, 3.47, 32.71], [-6.0, 2.33, 30.64], [-5.79, 4.98, 31.89], [-0.59, 3.66, 31.32], [-3.86, 5.04, 31.64], [-1.9, 5.16, 31.44], [-1.8, 2.52, 30.16], [-4.1, 3.89, 30.09], [0.03, 5.31, 29.49]], "largest_force_eV_per_A": 0.048}, "notes_on_the_results": {"warnings": ["Alone, the slab of PdF₄ has states deep in its gap, as a face that isn't fully reconstructed does. Its bare levels, the dipole and the work may therefore be far from a real surface's, and so may the line-up where the crystals hardly bond.", "The joined cell has rearranged, moving an atom of F in PdF₄ by 1.6 Å, and another search could end elsewhere.", "The crystals have begun to react or mix, and the values include that. These atoms have lost at least half of their shortest bonds to their own crystal, and are bonded to the other: 1 F of PdF₄ (from Pd to N).", "The calculated cell of PdF₄ differs in shape from its measured one by over 5%, so the fit and the strains may not be the real crystal's."]}, "run_times": ["structure search with the learned potential PET-MAD and D3 (134 atoms): 682 s on 16 vCPUs (AMD EPYC).", "r²SCAN+rVV10 potentials and edges of a bulk crystal in our DFT code, 2 runs (8 to 10 atoms): 4 to 9 s each on 16 vCPUs (AMD EPYC).", "HSE06 band edges of a bulk crystal in our DFT code, 2 runs (8 to 10 atoms): 19 to 22 s each on 16 vCPUs (AMD EPYC, Intel Xeon).", "r²SCAN+rVV10 relaxation of a slab in our DFT code, 5 runs (64 to 134 atoms): 59 to 912 s each on 16 vCPUs (AMD EPYC, Intel Xeon).", "r²SCAN+rVV10 single point of a slab in our DFT code, 5 runs (64 to 134 atoms): 49 to 264 s each on 16 vCPUs (Intel Xeon)."]}